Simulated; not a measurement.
{"formula": "In3AlSb4", "space_group": "P-43m", "property": "shifts of the vibrations at Γ with pressure", "method": {"name": "harmonic modes at Γ, from force constants by displacements in r²SCAN+rVV10, in cells with 2% less and more volume, with the shape and atoms relaxed", "program": "The DFT code, with our own scripts for the modes and their slopes", "known_error": "In our tests on 14 insulators without moments, half of 62 measured slopes, all under 10 cm⁻¹ per GPa, were met within 0.4, and nine in ten within 1.1."}, "notes": ["A Grüneisen parameter is −d ln ν/d ln V, and a slope is that times the frequency over the bulk modulus, both at zero pressure and 0 K.", "Under 50 cm⁻¹ neither a Grüneisen parameter nor a slope counts as a value, since a small error in the forces can change them much.", "In our tests, two codes' Grüneisen parameters differed by up to 0.15 for lines above 170 cm⁻¹, and mostly by up to 0.4 for those from 90 to 150, and none under 90 was compared. For a line near 90 cm⁻¹ that pressure softens fast, they were −5.9 and −4.4.", "Polar modes are taken at their transverse frequencies.", "The values leave out spin–orbit coupling.", "The remaining notes are on the crystal's structure and ground state.", "Without spin–orbit coupling, a narrow gap in r²SCAN+rVV10 of a compound of Sb, Te, Hg or Tl can be too wide as well as too narrow.", "With spin–orbit coupling a gap in r²SCAN+rVV10 is usually too narrow, so it needn't be nearer the real one than the gap without."], "values": {"highest_mode_slope_cm-1_per_GPa": 8.8, "highest_mode_gruneisen_parameter": 1.44, "least_gruneisen_parameter_of_modes_from_50_cm-1": -2.3, "modes": [{"frequency_cm-1": 39, "symmetry": "T1", "allowed_in": "neither Raman nor infrared", "gruneisen_parameter": null, "slope_cm-1_per_GPa": null, "kinetic_energy_and_motion": "In 55%, Sb 45%"}, {"frequency_cm-1": 51, "symmetry": "T2", "allowed_in": "Raman and infrared", "gruneisen_parameter": -2.3, "slope_cm-1_per_GPa": -2.4, "kinetic_energy_and_motion": "Sb 57%, In 35%"}, {"frequency_cm-1": 147, "symmetry": "A1", "allowed_in": "Raman", "gruneisen_parameter": 1.3, "slope_cm-1_per_GPa": 4.0, "kinetic_energy_and_motion": "Sb 100%"}, {"frequency_cm-1": 148, "symmetry": "E", "allowed_in": "Raman", "gruneisen_parameter": 1.2, "slope_cm-1_per_GPa": 3.7, "kinetic_energy_and_motion": "Sb 100%"}, {"frequency_cm-1": 163, "symmetry": "T2", "allowed_in": "Raman and infrared", "gruneisen_parameter": 1.3, "slope_cm-1_per_GPa": 4.2, "kinetic_energy_and_motion": "In 74%, Sb 25%; stretches In–Sb"}, {"frequency_cm-1": 176, "symmetry": "T2", "allowed_in": "Raman and infrared", "gruneisen_parameter": 1.37, "slope_cm-1_per_GPa": 4.9, "kinetic_energy_and_motion": "In 50%, Sb 49%; stretches In–Sb"}, {"frequency_cm-1": 178, "symmetry": "T1", "allowed_in": "neither Raman nor infrared", "gruneisen_parameter": 1.65, "slope_cm-1_per_GPa": 6.0, "kinetic_energy_and_motion": "Sb 55%, In 45%; stretches In–Sb"}, {"frequency_cm-1": 296, "symmetry": "T2", "allowed_in": "Raman and infrared", "gruneisen_parameter": 1.44, "slope_cm-1_per_GPa": 8.8, "kinetic_energy_and_motion": "Al 87%; stretches Al–Sb"}], "bulk_modulus_GPa": 49}, "structure": {"cell": {"a": 6.427}, "sites": [["In", "3c", 0, 0.5, 0.5], ["Al", "1a", 0, 0, 0], ["Sb", "4e", 0.2415, 0.2415, 0.2415]], "relaxed_in": "r²SCAN+rVV10", "starting_structure": "an ordered model of a disordered alloy, made by putting other elements into a structure from the Materials Project or the Crystallography Open Database and relaxing it with the learned potential PET-OMat"}, "ground_state": {"method": "r²SCAN+rVV10", "program": "dft", "energy_above_hull_meV_per_atom": 6, "magnetic_order": "none"}, "notes_on_the_results": {"notes": ["A separate calculation of its harmonic spectrum, by frozen waves, found no imaginary mode at its own wavevectors.", "The remaining notes are on the crystal's structure and ground state.", "Another structure of this formula, one built by analogy with a form of In₃GaSb₄, in space group I-42m, lies 5 meV per atom below the crystal."]}, "run_times": {"this_property": ["r²SCAN+rVV10 relaxation in a fixed cell, 3 runs (8 atoms, 128 k-points): from 13 s (1 step) to 22 s (3 steps) on 4 vCPUs, summing to 57 s.", "r²SCAN+rVV10 finite-difference Γ-point phonons with their ground state, 4 runs (8 atoms): from 31 s (128 k-points) to 2.4 min (9×9×9 k-mesh) on 16 vCPUs (AMD EPYC), summing to 6.9 min.", "Together these used 1.9 vCPU-hours."]}}